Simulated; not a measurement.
{"formula": "PaTiCl6", "space_group": "C2/m", "property": "electric field gradients and quadrupole couplings", "method": {"name": "r²SCAN+U+rVV10 (U = 1.4 eV on Ti)", "program": "dft", "known_error": "In our tests on 74 crystals, none a known magnet or with a U, 83 quadrupole couplings lay typically 10% from the measured ones, but small ones can be far off, and in four salts with nearly degenerate d orbitals Fe's Mössbauer splittings were mostly 1.6 to 3 times too large."}, "notes": ["The gradients are for atoms at rest. Vzz is the tensor's principal value of largest size. A coupling is the size of eQVzz/h, for the isotope's tabulated quadrupole moment Q (Stone, IAEA, INDC(NDS)-0833, 2021). A site's number counts its element's sites in the structure's order.", "Spin–orbit coupling is left out, which can move the gradients at and beside Pa. In our tests it moved some heavy elements' by next to nothing, and Bi's in Bi₂Se₃ by over half.", "The gradients are those of the magnetic state, whose order, uneven filling of the orbitals or slight distortion can give a site a gradient or an asymmetry that the structure's symmetry forbids. Where it makes a site's atoms differ, the largest is given. An NQR line leaves out the hyperfine field of that order, which would split it.", "The remaining notes are on the crystal's structure and ground state.", "Few compounds of Pa have been made, so a missing competing phase is likelier than usual.", "A partly filled 5f shell has several states in r²SCAN, and a calculation can end in one that is up to 0.1 eV per atom above the lowest, with another gap and another ranking of the magnetic orders.", "r²SCAN puts the filled 5f levels of protactinium too high and the empty ones too low, so the real gap may be much wider than r²SCAN's, as it was by 1.5 to 2 eV in our tests of three dioxides.", "With spin–orbit coupling a gap in r²SCAN+U+rVV10 is usually too narrow, so it needn't be nearer the real one than the gap without.", "r²SCAN+U+rVV10 can choose the wrong magnetic order, or give one to a crystal that really has none."], "caution": "The crystal's structure or ground state is in some doubt; see the notes after the results.", "values": {"sites": {"Pa": {"Vzz_1e21_V_per_m2": null}, "Ti": {"Vzz_1e21_V_per_m2": -4.93, "asymmetry": 0.4, "isotope": "49Ti", "quadrupole_coupling_size_MHz": 29.4, "highest_NQR_line_MHz": 6.2}, "Cl1": {"Vzz_1e21_V_per_m2": 8.36, "asymmetry": 0.09, "Vzz_axis": "along its bonds to Pa and Ti", "isotope": "35Cl", "quadrupole_coupling_size_MHz": 16.5, "highest_NQR_line_MHz": 8.27}, "Cl2": {"Vzz_1e21_V_per_m2": -5.18, "asymmetry": 0.66, "Vzz_axis": "at 89° to its shortest bond (to Ti)", "isotope": "35Cl", "quadrupole_coupling_size_MHz": 10.2, "highest_NQR_line_MHz": 5.48}}}, "structure": {"cell": {"a": 6.427, "b": 11.002, "c": 6.419, "beta": 107.82}, "sites": [["Pa", "2a", 0, 0, 0], ["Ti", "2d", 0, 0.5, 0.5], ["Cl", "4i", 0.2527, 0, 0.7426], ["Cl", "8j", 0.237, 0.3376, 0.741]], "relaxed_in": "r²SCAN+U+rVV10 (U = 1.4 eV on Ti)", "starting_structure": "a calculated one from the Alexandria database"}, "ground_state": {"method": "r²SCAN+U+rVV10", "program": "dft", "energy_above_hull_meV_per_atom": 33, "magnetic_order": "ferromagnetic", "kind_of_order_is_decided_in_this_method": false}, "notes_on_the_results": {"notes": ["In 10²¹ V/m², Vzz comes out as −14.8 (asymmetry 0.21) at Pa. That isn't given as a value, since the f shell may be partly filled, and this calculation can't be relied on for which of its orbitals are filled.", "By Löwdin's projections, Cl1's p orbital along the axis of Vzz holds 1.71 electrons, and the two across it 1.85 each on average; Cl2's p orbital along the axis of Vzz holds 1.85 electrons, and the two across it 1.76 each on average. These counts move charge from anions to cations, so they compare only between sites with like neighbours, and to about 0.03 electron. In our tests an imbalance of under 0.2 electron followed the gradient poorly.", "The remaining notes are on the crystal's structure and ground state.", "The ground state's moments on protactinium are the spins alone, without the orbital moments that spin–orbit coupling brings. The real moments on protactinium, and their order, may be quite different, or they may vanish.", "The magnetic order is undecided, since the lowest states are too close to rank with confidence.", "The electrons with a U may settle in several states, and this is the lowest that a search found in this cell."]}, "run_times": {"this_property": ["r²SCAN+U+rVV10 single point with electric field gradients (8 atoms, 192 k-points, spin-polarised): 23 s on 16 vCPUs (Intel Xeon).", "r²SCAN+U+rVV10 single point (8 atoms, 192 k-points, spin-polarised): 36 s on 16 vCPUs (Intel Xeon).", "Together these used 16 vCPU-minutes."]}}